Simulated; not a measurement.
{"formula": "EuMnO3", "space_group": "Pnma", "property": "relaxed structure and ground state", "method": {"name": "optB88-vdW", "program": "VASP 6.6.1", "in_general": "The crystal is relaxed with density functional theory in VASP, a plane-wave PAW code, using optB88-vdW, a nonlocal van der Waals functional, with spin. DFT starts from a learned potential's guess (PET-MAD or PET-OMat) where that lies near the starting structure, and from the starting structure too where the guess goes far. A few collinear magnetic orders are tried wherever a moment survives, and the relaxation keeps the starting symmetry unless such an order lowers it. All this is at 0 K, for perfectly ordered crystals, without zero-point energy, spin–orbit coupling or a Hubbard U. VASP gives the energies, forces and stresses, and our own optimiser moves the atoms and the cell, with the stress corrected for the finite cutoff.", "caveats": ["This functional's exchange is a GGA's, which makes a magnetic insulator's gap far too narrow, or closes it. In our test rev-vdW-DF2 gave NiCl₂ 1.0 eV, where HSE06 gave 4.2.", "The ground state's runs didn't search the filling of the open d or f shell, so a state of lower energy, perhaps with a gap, may have been missed."]}, "notes": ["Eu's 4f electrons are in the valence. Functionals often place such levels poorly, and we haven't tested optB88-vdW on them.", "This functional's exchange is a GGA's, which makes a magnetic insulator's gap far too narrow, or closes it. In our test rev-vdW-DF2 gave NiCl₂ 1.0 eV, where HSE06 gave 4.2."], "caution": "Some of these results are doubtful; see the notes after them.", "values": {"volume_Å3_per_atom": 11.23, "density_g_per_cm3": 7.54, "formation_energy_eV_per_atom": -2.713, "band_gap_eV": 0.0, "magnetic_order": "ferrimagnetic", "net_spin_moment_μB_per_formula_unit": 3.13, "largest_atomic_spin_moment_μB": 6.28}, "structure": {"cell": {"a": 5.424, "b": 7.66, "c": 5.407}, "sites": [["Eu", "4c", 0.0339, 0.25, 0.4943], ["Mn", "4a", 0, 0, 0], ["O", "4c", 0.4913, 0.25, 0.563], ["O", "8d", 0.2153, 0.5332, 0.7152]], "relaxed_in": "optB88-vdW", "starting_structure": "a measured one from the Crystallography Open Database", "before_relaxation": {"space_group": "Pnma", "cell": {"a": 5.866, "b": 7.448, "c": 5.34}, "sites": [["Eu", "4c", 0.0759, 0.25, 0.4841], ["Mn", "4a", 0, 0, 0], ["O", "4c", 0.47, 0.25, 0.6], ["O", "8d", 0.1746, 0.5487, 0.7065]]}}, "measured": ["Measured at an unlisted temperature: a = 5.866 Å, b = 7.448 Å and c = 5.340 Å (Mori et al., Materials Letters 54, 238, 2002; COD 1531803). The relaxed volume is 3.7% smaller. In the measured cell, the relaxed fractional coordinates put every atom within 0.27 Å of its measured place. One Eu atom's 8 nearest O in the measured crystal lie at a mean of 2.46 Å, and in the relaxed one the same atoms lie at a mean of 2.54 Å. Either the calculation or the measurement may be at fault, since published coordinates are often much less sure than the cell."], "notes_on_the_results": {"notes": ["Relaxed EuMnO₃: space group Pnma, 20 atoms in the primitive cell, 11.23 Å³ per atom, 7.54 g/cm³", "Neighbours: Eu has 10 O at 2.40 to 3.02 Å [2 more O at 3.19 Å]. Mn has 6 O at 1.95 Å [MnO₆ octahedron]. O1 has 2 Mn at 1.95 Å (160° apart) and 4 Eu (2 at 2.40 to 2.51 and 2 at 2.97 to 3.02 Å). O2 has 2 Mn at 1.95 Å (158° apart) and 3 Eu (1 at 2.42, 1 at 2.62 and 1 at 2.66 Å). The shortest Eu–Mn distance is 3.17 Å, Eu–Eu 3.79 Å and Mn–Mn 3.83 Å.", "DFT ends in this structure both from the starting structure and from a learned potential's guess.", "Formation energy: −2.713 eV per atom, from bcc Eu (space group Im-3m, antiferromagnetic in optB88-vdW), antiferromagnetic γ-Mn (space group I4/mmm, not its usual form) and O₂ molecules.", "A moment of about 6 μB marks Eu as trivalent, or nearly so. The real trivalent ion has no moment in its ground state, since its orbital moment, which is left out here, cancels its spin. Functionals also tend to put its one empty majority-spin 4f level too low, which can make a gap far too narrow.", "Magnetism: ferrimagnetic, with a net moment of 3.13 μB per formula unit (μ₀M = 0.650 T). Spins are opposed in all of the Eu–Mn pairs at 3.17 Å and in all at 3.29 Å. The pairs of Mn spins that O bridges at over 140° are Mn–O–Mn at 3.83 Å (158 to 160°). The moments within atomic spheres, whose radii are about 0.4 of each atom's shortest bond and so grow with it, are Eu 6.28, Mn −2.71, O1 −0.08, O2 −0.08 μB.", "This is the lowest state found from 27 collinear starts (15 more did not converge). On the structure relaxed from parallel spins, rougher runs with fewer k-points give the states these energies in meV per Eu or Mn atom, by the share of pairs that are opposed: this order (none of Mn–Mn at 3.85 Å, none of Eu–Eu at 3.80 Å, none at 3.88 Å and all of Eu–Mn at 3.19 Å), −27; none of Mn–Mn at 3.85 Å, all of Eu–Eu at 3.80 Å, all at 3.88 Å and half of Eu–Mn at 3.19 Å, −10.2; none of Mn–Mn at 3.85 Å, none of Eu–Eu at 3.80 Å, half at 3.88 Å and half of Eu–Mn at 3.19 Å, −7.3; parallel, 0; all of Mn–Mn at 3.85 Å, none of Eu–Eu at 3.80 Å, none at 3.88 Å and half of Eu–Mn at 3.19 Å, +33. With each relaxed and with the full k-points, this state lies 29 meV per Eu or Mn atom below parallel spins. The list leaves out further states, from −7.0 up.", "Band gap (optB88-vdW): none, so it is a metal. The density of states at the Fermi level, averaged over about 0.1 eV, is 1.36 per eV per atom. Its spin polarisation is 75%, in favour of the majority spin."], "on_the_method": {"caveats": ["A moment of about 6 μB marks Eu as trivalent, or nearly so. The real trivalent ion has no moment in its ground state, since its orbital moment, which is left out here, cancels its spin. Functionals also tend to put its one empty majority-spin 4f level too low, which can make a gap far too narrow."]}}, "run_times": {"this_calculation": ["VASP, optB88-vdW single point, 32 runs (spin-polarised): from 2.2 min (20 atoms, 24 k-points, light settings) to 77 min (20 atoms, 72 k-points, light settings) on 32 vCPUs, summing to 8.6 h.", "The learned potential PET-OMat, finite-difference Hessian to precondition DFT's relaxation, 9 runs (20 atoms): 8 to 16 s each on 4 vCPUs, summing to 1.8 min.", "VASP, optB88-vdW relaxation, 9 runs (20 atoms, spin-polarised): from 12 min (36 k-points, 3 steps) to 72 min (96 k-points, 10 steps) on 32 vCPUs, summing to 4.6 h.", "VASP, optB88-vdW single point, with its SCF unconverged, 30 runs (spin-polarised, light settings): from 53 min (20 atoms, 72 k-points) to 3.7 h (40 atoms, 32 k-points) on 32 vCPUs, summing to 48 h.", "VASP, check of an input that wasn't run, unfinished, 15 runs: 1 to 2 s each on 32 vCPUs, summing to 20 s.", "VASP, optB88-vdW single point with band energies (20 atoms, 216 k-points, bands at 126 k-points, spin-polarised): 35 min on 32 vCPUs (AMD EPYC).", "Together these used 1975 vCPU-hours."]}}